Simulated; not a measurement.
{"formula": "LaBO3", "space_group": "P2_1/m", "property": "electric field gradients and quadrupole couplings", "method": {"name": "r²SCAN", "program": "dft", "known_error": "In our tests on 74 crystals, 83 quadrupole couplings of various elements lay typically 10% from the measured ones, and within 25% four times in five, though small ones can be far off."}, "notes": ["The gradients are for atoms at rest. Vzz is the tensor's principal value of largest size. A coupling is the size of eQVzz/h, for the isotope's tabulated quadrupole moment Q (Stone, IAEA, INDC(NDS)-0833, 2021). A site's number counts its element's sites in the structure's order.", "The remaining notes are on the crystal's structure and ground state.", "A real form can lie above another if it is made at high pressure or temperature. DFT can also misrank two forms, as r²SCAN puts rutile above anatase, and hcp Co above bcc.", "The gap in r²SCAN is typically 20 to 30% too narrow, by our tests."], "structure": {"cell": {"a": 4.188, "b": 5.09, "c": 6.339, "beta": 107.87}, "sites": [["La", "2e", 0.12, 0.25, 0.2756], ["B", "2e", 0.4974, 0.25, 0.753], ["O", "2e", 0.8264, 0.25, 0.8836], ["O", "4f", 0.3421, 0.0173, 0.6721]], "relaxed_in": "r²SCAN", "starting_structure": "a measured one from the Crystallography Open Database"}, "values": {"sites": {"La": {"Vzz_1e21_V_per_m2": -10.6, "asymmetry": 0.16, "isotope": "139La", "quadrupole_coupling_size_MHz": 52.8, "highest_NQR_line_MHz": 11.3}, "B": {"Vzz_1e21_V_per_m2": 2.67, "asymmetry": 0.02, "Vzz_axis": "at 87° to its shortest bond (to O)", "isotope": "11B", "quadrupole_coupling_size_MHz": 2.62, "highest_NQR_line_MHz": 1.31}, "O1": {"Vzz_1e21_V_per_m2": -4.43, "asymmetry": 0.79, "isotope": "17O", "quadrupole_coupling_size_MHz": 2.74, "highest_NQR_line_MHz": 0.751}, "O2": {"Vzz_1e21_V_per_m2": -5.0, "asymmetry": 0.68, "isotope": "17O", "quadrupole_coupling_size_MHz": 3.09, "highest_NQR_line_MHz": 0.864}}}, "ground_state": {"method": "r²SCAN", "program": "dft", "energy_above_hull_meV_per_atom": 16, "magnetic_order": "none"}, "notes_on_the_results": {"notes": ["By Löwdin's projections, B's p orbital along the axis of Vzz holds 0.55 electrons, and the two across it 0.65 each on average. These counts move charge from anions to cations, so they compare only between sites with like neighbours, and to about 0.03 electron. In our tests an imbalance of under 0.2 electron followed the gradient poorly.", "The remaining notes are on the crystal's structure and ground state.", "The crystal lies 16 meV per atom above another structure of this formula, a measured one (COD 2208746) in space group Pnma."]}, "run_times": {"this_property": ["r²SCAN single point with electric field gradients (10 atoms, 270 k-points): 11 s on 4 vCPUs (AMD EPYC).", "r²SCAN single point (10 atoms, 270 k-points): 15 s on 4 vCPUs (AMD EPYC).", "Together these used 1.7 vCPU-minutes."]}}